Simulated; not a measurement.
{"formula": "Bi4Se3", "space_group": "R-3m", "property": "orbital make-up of the electronic states", "method": {"name": "r²SCAN+rVV10, with Löwdin's projections of the states", "program": "our DFT code", "known_error": "In our tests on 61 crystals, our DFT code and VASP agreed within 0.05 eV on a centre and 1 point on a share nine times in ten, but another choice of orbitals often changes a share by 10 to 60% of itself, and typically moves a centre by 0.1 eV, or by 0.3 for an early metal's d and 0.7 for a metal's p."}, "notes": ["Our DFT code projects the states on free atoms' orbitals, made orthogonal by Löwdin's method, and our own script averages over energy, so counts and shares are approximate.", "A shell's centre is the mean energy of the middle 80% of its filled states, over all its element's atoms, and its marks are the means around their 10% and 90% points. Its count includes its share of the bonds, so a formally empty shell has one too.", "Energies are from the Fermi level, and states are counted down to −17 eV. A shell may have gaps between its marks, so its centre is a mean and needn't be a level. Weight in a distant band can pull a mark far out, and the centre too.", "Densities of states are of both spins, and are converged to about 5%, except beside narrow peaks and in dips. Those at the Fermi level are averaged over about 0.1 eV, so beside a steep edge they take in its tail.", "The rest of the states lies in shells that aren't named, such as most elements' outer s, or in no orbital, as between the atoms.", "These states are calculated without spin–orbit coupling, which would split Bi 6p and Se 4p."], "caution": "The crystal's structure or ground state is in some doubt; see the notes after the results.", "structure": {"cell": {"a": 4.269, "c": 40.78}, "sites": [["Bi", "6c", 0, 0, 0.1456], ["Bi", "6c", 0, 0, 0.2879], ["Se", "3a", 0, 0, 0], ["Se", "6c", 0, 0, 0.4156]], "relaxed_in": "r²SCAN+rVV10", "starting_structure": "a measured one from the Crystallography Open Database"}, "values": {"filled_shells": {"Bi 6s": {"electrons_per_atom": 1.9, "centre_eV": -10.83, "lower_mark_eV": -13.4, "upper_mark_eV": -5.6}, "Bi 6p": {"electrons_per_atom": 2.7, "centre_eV": null, "lower_mark_eV": null, "upper_mark_eV": -0.8}, "Se 4p": {"electrons_per_atom": 4.5, "centre_eV": -3.34, "lower_mark_eV": -5.9, "upper_mark_eV": -1.7}}, "states_at_the_fermi_level_per_eV_per_atom": 0.045, "mean_states_per_eV_per_atom_in_ranges_from_the_fermi_level": {"−1.5 to 0 eV": 0.39, "−0.3 to 0 eV": 0.16, "0 to 0.3 eV": 0.054, "0 to 1.5 eV": 0.41}, "shares_at_the_fermi_level_percent": {"Bi 6p": 86, "Se 4p": 7, "Bi 6s": 2, "the rest": 5}, "states_at_the_fermi_level_per_eV_per_atom_of_its_element": {"Bi 6s": 0.001, "Bi 6p": 0.068, "Se 4p": 0.007}}, "ground_state": {"method": "r²SCAN+rVV10", "program": "our DFT code", "energy_above_hull_meV_per_atom": 5, "magnetic_order": "none"}, "notes_on_the_results": {"notes": ["Part of Bi 6p lies far down, among the s bands, which pull its lower mark down to −9.0 eV, and can pull its centre too, which comes out at −3.18 eV, so neither is given as a value.", "Within 1.5 eV of the Fermi level the density of states, per eV and atom and averaged over about 0.1 eV, is highest (0.80) at the upper end of that range. Within 1.5 eV of the Fermi level it is lowest (0.027) at +0.05 eV.", "The remaining notes are on the crystal's structure and ground state.", "The ground state's bands, in r²SCAN+rVV10, touch or overlap only slightly, and that functional can close a real gap."]}, "run_times": {"this_property": ["Our DFT code, r²SCAN+rVV10 single point with density of states (7 atoms, 10×10×10 k-mesh, 18×18×18 k-mesh for the density of states): 32 s on 16 vCPUs (AMD EPYC)."]}}